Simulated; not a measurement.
{"formula": "Sr6CaSn(BO3)6", "space_group": "R-3", "property": "Seebeck coefficient against doping and temperature", "of": {"carriers": "electrons"}, "method": {"name": "Boltzmann equation at a constant relaxation time, on r²SCAN's bands with spin–orbit coupling", "program": "The DFT code and BoltzTraP2 26.3.1", "known_error": "In our only tests with gaps over 1 eV in r²SCAN, on three oxides and TiCoSb, whose gaps reach 2.2 eV, it fell short of all 14 measured coefficients, typically by a third."}, "notes": ["BoltzTraP2 interpolated the bands from 69 k-points that symmetry leaves distinct, and misses further points near the edges by about 3 meV.", "Each mass is that of one parabolic band with as many electrons and the same conductivity or Seebeck coefficient.", "The values without an axis are for grains of all orientations side by side.", "While one sign of carrier conducts, the coefficient depends on how the relaxation time changes with energy, and not on its length. The second set of values has scattering in proportion to the density of states, which in doped crystals missed measurements by more, nearly always falling short, and sometimes had the wrong sign.", "The highest power factor is sought among the dopings of 10¹⁷ to 10²¹ per cm³ that give the coefficient the carriers' own sign, and leave the Fermi level within 0.5 eV of the gap.", "Doping only moves the Fermi level in the static crystal's bands, which is crude at 10²¹ per cm³. Phonon drag and polarons are left out, and whether the crystal can be so doped or so heated isn't calculated.", "The remaining notes are on the crystal's structure and ground state.", "The gap in r²SCAN is typically 20 to 30% too narrow, by our tests."], "values": {"net_doping_per_cm3": [1e+18, 1e+19, 1e+20, 1e+21], "seebeck_coefficient_microvolt_per_K": {"300 K": [-443, -249, -90, -18], "600 K": [-534, -338, -156, -32], "900 K": [-587, -389, -199, -44]}, "seebeck_coefficient_with_scattering_by_density_of_states_microvolt_per_K": {"300 K": [-389, -200, -55, 13], "600 K": [-478, -283, -105, 19], "900 K": [-528, -331, -143, 14]}, "seebeck_coefficient_by_axis_microvolt_per_K": {"a": {"300 K": [-443, -250, -91, -21], "600 K": [-535, -339, -157, -38], "900 K": [-589, -392, -202, -50]}, "c": {"300 K": [-442, -248, -89, -12], "600 K": [-531, -335, -152, -19], "900 K": [-581, -384, -193, -27]}}, "conductivity_over_relaxation_time_1e18_per_ohm_m_s": {"300 K": [0.04, 0.4, 3.7, 22], "600 K": [0.037, 0.36, 3.4, 21], "900 K": [0.033, 0.33, 3.1, 18]}, "conductivity_over_relaxation_time_by_axis_1e18_per_ohm_m_s": {"a": {"300 K": [0.04, 0.4, 3.7, 24], "600 K": [0.037, 0.37, 3.5, 22], "900 K": [0.033, 0.33, 3.2, 20]}, "c": {"300 K": [0.04, 0.4, 3.6, 20], "600 K": [0.036, 0.36, 3.4, 18], "900 K": [0.032, 0.32, 3.0, 16]}}, "fermi_level_above_the_conduction_band_bottom_eV": {"300 K": [-0.07, 0.0, 0.1, 0.41], "600 K": [-0.19, -0.07, 0.08, 0.4], "900 K": [-0.34, -0.16, 0.04, 0.37]}, "conductivity_mass_in_electron_masses": {"300 K": [0.71, 0.71, 0.76, 1.3], "600 K": [0.77, 0.77, 0.82, 1.4], "900 K": [0.86, 0.86, 0.91, 1.5]}, "seebeck_mass_in_electron_masses": {"300 K": [0.67, 0.68, 0.69, 0.6], "600 K": [0.69, 0.69, 0.69, 0.54], "900 K": [0.69, 0.69, 0.69, 0.49]}, "highest_power_factor_over_relaxation_time_1e10_W_per_m_K2_s": {"300 K": 3.3, "600 K": 8.4, "900 K": 13}, "doping_at_that_power_factor_per_cm3": {"300 K": 4e+19, "600 K": 1e+20, "900 K": 2e+20}, "seebeck_coefficient_at_that_power_factor_microvolt_per_K": {"300 K": -138, "600 K": -145, "900 K": -162}, "gap_of_these_bands_eV": 4.75}, "structure": {"cell": {"a": 12.309, "c": 9.203}, "sites": [["Sr", "18f", 0.034, 0.466, 0.3078], ["Ca", "3a", 0, 0, 0], ["Sn", "3b", 0, 0, 0.5], ["B", "18f", 0.0575, 0.1929, 0.2402], ["O", "18f", 0.0091, 0.2636, 0.188], ["O", "18f", 0.031, 0.8675, 0.1598], ["O", "18f", 0.0362, 0.1587, 0.388]], "relaxed_in": "r²SCAN", "starting_structure": "a calculated one from the Materials Cloud three-dimensional crystals database, as copied in the data set Massive Atomic Diversity"}, "ground_state": {"method": "r²SCAN", "program": "dft", "energy_above_hull_meV_per_atom": 0, "magnetic_order": "none"}, "notes_on_the_results": {"notes": ["The bands have a gap of 4.75 eV, against a gap of 4.75 eV without spin–orbit coupling.", "Within 0.3 eV of their bottom, the conduction bands have minima at Γ (one valley)."]}, "run_times": {"this_property": ["r²SCAN+SOC single point with band energies, 3 runs (32 atoms, 3×3×3 k-mesh): from 12 s (bands at 3 k-points) to 81 s (bands at 83 k-points) on 16 vCPUs (AMD EPYC), summing to 2.0 min.", "BoltzTraP2, band interpolation and Boltzmann transport (32 atoms, 18 bands, 69 irreducible k-points): 6 s on 4 vCPUs (AMD EPYC).", "BoltzTraP2, band interpolation and search for valleys (32 atoms, 18 bands, 69 irreducible k-points): 3 s on 4 vCPUs (AMD EPYC).", "Together these used 33 vCPU-minutes."]}}